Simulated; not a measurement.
{"material": "amorphous SiO₂/largely crystalline HfO₂ with an oxide layer of 75% Pa and 25% Ga", "family": "dipole layers between amorphous silica and largely crystalline hafnia", "design": {"dopant": "Pa", "codopant": "Ga", "share": 25}, "added_cations_1e14_per_cm2": {"Ga": 1.81, "Pa": 5.44}, "method": "Learned potentials made this structure. NEP89 quenched the two films, and PET-MAD relaxed them, and then, with every mass set to 25 u, melted the middle of the stack at 5000 K, held it at 3200 K for 4.5 ps, cooled it to 1400 K in 9 ps and then to 100 K, and relaxed it. r²SCAN at 500 eV (PAW, Γ point, dipole correction) then relaxed it for up to 12 steps, towards 0.12 eV/Å. Atoms tagged 0 stayed where the potentials put them, and those tagged 2 moved as one body. The undoped stacks' and crystalline oxides' values were calculated beforehand in the DFT code, with the same PAW files. A threshold shift is the vacuum step of a blank, which is the same stack with a layer of HfO₂, less this stack's.", "check_against_measurements": "This method missed its check: for six elements, differences between mean shifts were 0.32 V off, where 0.25 was allowed and predicting no change gives 0.44. That supports a large change's direction, and not its size. The other quantities are unchecked. No measured shift was compared for Ga. No measured shift was compared for Pa.", "limits": "There is no silicon channel, gate metal or fixed charge, and the layer was put at the interface by hand. The potentials have no explicit long-range electrostatics. PET-MAD's energies favour large dipoles more than r²SCAN's do, so it probably exaggerates differences between layers. The slab's free faces can set its gap. The melt's height is fixed by an assumed volume for each oxide, which the added thickness mostly repeats.", "note": "This is one small glass. Its step scatters from glass to glass by 0.6 to 1.2 V, depending on the layer, so only the mean of many is a prediction. A state's shares are as the DFT code divides it among the atoms, and another division would give other shares.", "zero_of_the_shifts": "The blank only adds HfO₂ to HfO₂, which should shift nothing, yet its vacuum step lies 0.26 ± 0.05 V from that of the stack with no layer, for an unknown cause. So the zero of these shifts is unsure by about that much, and those from the blank were mostly more negative than the measured ones. This layer's mean shift is negative from the blank and positive from the stack with no layer, so the calculation doesn't show which way it moves a threshold.", "threshold_shift_of_all_cells_V": {"mean": -0.136, "standard_error": 0.065, "cells": 128, "mean_from_the_stack_with_no_layer": 0.129}, "r2SCAN": {"vacuum_step_hafnia_less_silica_eV": 0.412, "slab_gap_eV": 1.669, "highest_filled_state_shares": {"O": 0.95, "Si": 0.0, "Hf": 0.05, "Pa": 0.0, "Ga": 0.0}, "lowest_empty_state_shares": {"O": 0.09, "Si": 0.0, "Hf": 0.0, "Pa": 0.9, "Ga": 0.0}, "threshold_shift_V": -1.146, "largest_force_left_eV_per_angstrom": 0.404, "dopants": {"Ga": {"effective_coordination_number": 3.96, "oxygen_bond_angstrom": 1.849, "share_of_its_oxygens_on_Si": 0.25, "share_of_its_oxygens_on_Hf": 0.5}, "Pa": {"effective_coordination_number": 4.96, "oxygen_bond_angstrom": 2.157, "share_of_its_oxygens_on_Si": 0.32, "share_of_its_oxygens_on_Hf": 0.61}}, "Si_O_Si_bridges": 43, "oxygens_on_one_Si": 11, "O_O_bonds": 0}, "structure_from_the_learned_potentials": {"cell_angstrom": [10.5, 10.5, 29.0], "elements": "O O Si O O O O O O O Si O O O Si Si O O Si Si O O Si Si O O Si O Si Si O Si Si Si Si Si O Si Si O Si O Si O O O O O Si O O O O O O Si O O O O O O O Si O O Si O O O O O O Hf Hf Hf O O O Hf O O O O O Hf O O O Hf Hf Hf O O O Hf O O O O O Hf O O O O O O O Hf O O O O Hf O Hf O O Hf Hf O O O Hf O O O O O Hf O Hf Hf Hf Hf O Hf O O O Hf O Hf Pa O O O O O O O Ga Pa O O Ga Pa O O O Pa O O O O O Pa O Pa", "tags": "10100010110100101111011010000011100011111111101011110000100000100001011122112221211122111112122221211212212122121111121221112222222111121112222111111111111111111111111111", "positions_angstrom": [[8.436, 8.548, 10.009], [10.096, 2.97, 5.971], [3.626, 0.61, 12.219], [10.276, 7.886, 8.094], [8.275, 9.634, 7.45], [0.673, 5.413, 7.212], [8.953, 1.562, 10.045], [6.567, 9.819, 5.306], [1.129, 6.316, 9.655], [5.154, 5.891, 14.376], [7.968, 6.648, 6.32], [2.623, 5.637, 14.546], [10.433, 0.871, 7.515], [6.603, 4.826, 8.312], [7.679, 7.552, 11.141], [10.237, 1.318, 5.96], [0.693, 5.727, 12.224], [7.498, 3.513, 10.111], [9.223, 10.203, 13.421], [1.514, 6.638, 11.189], [8.426, 7.992, 5.464], [3.742, 1.594, 10.898], [3.859, 4.885, 11.139], [3.906, 7.888, 7.87], [3.116, 6.298, 11.44], [9.047, 0.356, 5.336], [1.273, 0.52, 8.346], [5.052, 3.951, 6.49], [8.095, 9.594, 5.838], [8.754, 8.41, 8.402], [5.334, 5.113, 10.565], [5.05, 9.078, 10.56], [3.18, 2.47, 9.667], [2.573, 0.771, 5.806], [4.541, 2.48, 6.941], [5.128, 10.182, 5.971], [3.962, 9.535, 11.688], [6.167, 0.018, 13.867], [0.931, 9.766, 11.291], [8.294, 7.425, 12.608], [6.765, 4.961, 9.886], [6.106, 8.018, 11.192], [0.082, 4.202, 12.439], [2.961, 4.008, 10.119], [2.151, 8.223, 15.264], [2.347, 10.496, 7.242], [7.603, 10.257, 12.956], [4.578, 6.407, 7.721], [9.126, 3.156, 9.835], [9.9, 3.91, 10.991], [7.744, 6.081, 10.447], [9.653, 4.272, 13.766], [7.896, 7.128, 7.889], [5.435, 1.147, 6.653], [3.135, 2.264, 6.145], [9.962, 4.317, 6.933], [9.969, 9.982, 11.974], [4.354, 2.448, 8.547], [2.32, 7.533, 7.631], [6.473, 6.124, 5.962], [8.878, 5.3, 6.21], [1.109, 0.936, 5.125], [4.164, 8.442, 9.361], [0.96, 6.769, 8.106], [9.624, 3.639, 8.38], [4.681, 8.892, 6.856], [5.628, 5.337, 7.113], [1.823, 1.908, 9.009], [3.78, 10.468, 5.047], [1.331, 8.21, 11.508], [1.185, 3.071, 12.684], [1.007, 10.076, 9.669], [5.887, 5.685, 21.943], [7.142, 2.183, 23.524], [1.383, 1.599, 14.13], [5.972, 2.153, 19.89], [8.61, 5.687, 22.129], [5.888, 2.184, 21.942], [5.85, 0.434, 23.899], [3.83, 7.55, 18.487], [5.848, 7.44, 23.898], [2.432, 2.177, 18.3], [2.061, 4.068, 19.946], [6.614, 4.082, 15.244], [0.595, 3.936, 23.89], [9.726, 7.436, 22.417], [0.093, 8.784, 17.812], [10.107, 7.495, 20.262], [7.389, 7.671, 19.276], [3.556, 0.482, 18.662], [8.631, 0.813, 18.557], [7.144, 9.182, 23.524], [7.75, 2.73, 19.331], [3.362, 2.186, 22.138], [5.891, 9.181, 21.941], [9.725, 3.936, 22.416], [0.596, 0.435, 23.891], [4.724, 5.718, 18.296], [8.612, 9.185, 22.13], [4.698, 3.711, 20.258], [4.964, 9.328, 18.306], [4.474, 7.438, 22.428], [8.162, 9.617, 17.575], [8.292, 7.434, 23.947], [3.037, 3.936, 23.95], [4.885, 2.066, 18.22], [5.849, 3.938, 23.899], [9.996, 4.027, 20.175], [8.29, 3.936, 23.943], [1.887, 9.184, 23.524], [4.666, 7.704, 20.291], [0.595, 7.436, 23.891], [9.966, 6.713, 15.536], [7.486, 5.244, 17.706], [3.616, 3.914, 18.54], [2.005, 0.362, 20.016], [8.947, 3.915, 18.256], [0.638, 5.68, 21.934], [7.346, 7.144, 15.806], [1.888, 5.683, 23.523], [7.144, 5.686, 23.524], [2.023, 5.222, 17.608], [4.674, 0.464, 20.342], [4.092, 4.025, 12.48], [9.725, 0.436, 22.418], [3.36, 9.188, 22.138], [3.036, 0.436, 23.953], [3.361, 5.687, 22.137], [0.635, 2.184, 21.936], [8.291, 0.434, 23.946], [4.476, 0.436, 22.43], [1.988, 3.179, 15.263], [5.938, 5.69, 16.518], [0.878, 9.098, 19.745], [6.16, 9.093, 19.878], [4.477, 3.938, 22.427], [9.746, 3.884, 16.324], [1.022, 2.238, 19.808], [4.51, 7.336, 16.45], [0.637, 9.181, 21.936], [8.608, 2.185, 22.13], [1.889, 2.185, 23.522], [3.034, 7.436, 23.952], [0.81, 5.718, 19.781], [8.134, 2.727, 14.926], [1.285, 0.381, 15.644], [6.559, 1.124, 14.932], [2.503, 9.325, 17.973], [7.155, 0.359, 19.844], [9.943, 0.227, 20.102], [5.389, 0.773, 12.596], [2.087, 7.331, 19.583], [8.607, 7.419, 14.427], [7.065, 1.307, 11.127], [8.124, 2.085, 16.911], [3.366, 1.411, 13.668], [1.314, 9.327, 16.494], [4.061, 3.817, 14.515], [10.203, 2.17, 18.357], [10.014, 5.769, 18.19], [5.971, 10.34, 10.056], [8.677, 7.571, 17.682], [9.357, 9.104, 14.552], [5.364, 9.204, 14.271], [7.52, 2.507, 12.62], [9.714, 1.167, 13.965], [1.881, 0.248, 12.209], [0.848, 5.118, 15.82], [4.352, 4.096, 16.46], [3.868, 7.526, 14.467]]}, "structure_after_r2SCAN": {"cell_angstrom": [10.5, 10.5, 29.0], "elements": "O O Si O O O O O O O Si O O O Si Si O O Si Si O O Si Si O O Si O Si Si O Si Si Si Si Si O Si Si O Si O Si O O O O O Si O O O O O O Si O O O O O O O Si O O Si O O O O O O Hf Hf Hf O O O Hf O O O O O Hf O O O Hf Hf Hf O O O Hf O O O O O Hf O O O O O O O Hf O O O O Hf O Hf O O Hf Hf O O O Hf O O O O O Hf O Hf Hf Hf Hf O Hf O O O Hf O Hf Pa O O O O O O O Ga Pa O O Ga Pa O O O Pa O O O O O Pa O Pa", "tags": "10100010110100101111011010000011100011111111101011110000100000100001011122112221211122111112122221211212212122121111121221112222222111121112222111111111111111111111111111", "positions_angstrom": [[8.436, 8.556, 10.004], [10.096, 2.97, 5.971], [3.719, 0.543, 12.099], [10.276, 7.886, 8.094], [8.275, 9.634, 7.45], [0.673, 5.413, 7.212], [9.1, 1.51, 9.856], [6.567, 9.819, 5.306], [1.168, 6.323, 9.647], [5.674, 5.856, 14.159], [7.968, 6.648, 6.32], [3.183, 5.475, 14.406], [10.433, 0.871, 7.515], [6.603, 4.826, 8.312], [7.742, 7.492, 11.128], [10.237, 1.318, 5.96], [0.596, 5.816, 12.169], [7.561, 3.452, 10.14], [9.433, 10.151, 13.475], [1.535, 6.658, 11.181], [8.426, 7.992, 5.464], [3.724, 1.482, 10.779], [3.896, 4.823, 11.156], [3.906, 7.888, 7.87], [3.114, 6.228, 11.477], [9.047, 0.356, 5.336], [1.273, 0.52, 8.346], [5.052, 3.951, 6.49], [8.095, 9.594, 5.838], [8.754, 8.41, 8.402], [5.347, 5.114, 10.53], [5.118, 9.02, 10.523], [3.171, 2.45, 9.639], [2.573, 0.771, 5.806], [4.541, 2.48, 6.941], [5.128, 10.182, 5.971], [4.028, 9.461, 11.661], [6.192, 0.208, 13.856], [0.946, 9.788, 11.271], [8.442, 7.465, 12.543], [6.794, 4.883, 9.891], [6.164, 7.976, 11.228], [-0.074, 4.34, 12.422], [2.953, 3.966, 10.157], [2.56, 7.986, 15.1], [2.347, 10.496, 7.242], [7.762, 10.269, 13.308], [4.578, 6.407, 7.721], [9.177, 3.124, 9.822], [10.128, 3.772, 10.915], [7.783, 6.028, 10.431], [9.113, 4.464, 13.349], [7.896, 7.128, 7.889], [5.435, 1.147, 6.653], [3.135, 2.264, 6.145], [9.962, 4.317, 6.933], [9.932, 10.042, 11.883], [4.354, 2.448, 8.547], [2.32, 7.533, 7.631], [6.473, 6.124, 5.962], [8.878, 5.3, 6.21], [1.109, 0.936, 5.125], [4.187, 8.382, 9.371], [0.96, 6.769, 8.106], [9.624, 3.639, 8.38], [4.681, 8.892, 6.856], [5.628, 5.337, 7.113], [1.805, 1.928, 8.97], [3.78, 10.468, 5.047], [1.359, 8.236, 11.489], [0.987, 3.378, 13.174], [1.023, 10.069, 9.65], [6.494, 5.618, 21.566], [7.748, 2.116, 23.147], [1.662, 1.653, 14.161], [6.565, 2.066, 19.54], [9.217, 5.62, 21.753], [6.494, 2.117, 21.565], [6.456, 0.368, 23.522], [4.346, 7.445, 18.224], [6.455, 7.373, 23.522], [3.016, 2.135, 17.983], [2.65, 3.958, 19.663], [7.043, 4.051, 15.14], [1.202, 3.869, 23.514], [10.333, 7.369, 22.04], [0.48, 8.794, 17.519], [10.58, 7.407, 19.769], [7.859, 7.37, 19.198], [4.147, 0.396, 18.291], [9.174, 0.682, 18.283], [7.75, 9.115, 23.147], [8.332, 2.604, 18.846], [3.969, 2.119, 21.762], [6.497, 9.114, 21.564], [10.331, 3.869, 22.039], [1.202, 0.368, 23.515], [5.406, 5.686, 18.085], [9.218, 9.118, 21.754], [5.34, 3.656, 19.913], [5.478, 9.252, 17.931], [5.081, 7.371, 22.052], [8.412, 9.363, 17.761], [8.898, 7.367, 23.57], [3.643, 3.869, 23.574], [5.468, 1.99, 17.873], [6.455, 3.871, 23.522], [10.588, 3.957, 19.764], [8.896, 3.869, 23.566], [2.493, 9.118, 23.147], [5.257, 7.695, 19.926], [1.201, 7.368, 23.515], [10.606, 6.402, 15.021], [8.156, 5.178, 17.464], [4.223, 3.85, 18.293], [2.612, 0.29, 19.662], [9.61, 3.802, 17.915], [1.244, 5.613, 21.558], [7.96, 7.09, 15.723], [2.495, 5.616, 23.146], [7.75, 5.619, 23.147], [2.756, 5.402, 17.517], [5.278, 0.389, 19.943], [4.233, 3.9, 12.421], [10.332, 0.37, 22.041], [3.966, 9.121, 21.762], [3.642, 0.369, 23.577], [3.967, 5.62, 21.76], [1.241, 2.117, 21.56], [8.898, 0.367, 23.569], [5.082, 0.37, 22.053], [2.63, 3.103, 15.225], [6.507, 5.676, 16.32], [1.48, 9.056, 19.411], [6.782, 9.07, 19.455], [5.083, 3.871, 22.05], [10.313, 3.711, 15.874], [1.593, 2.118, 19.445], [5.024, 7.254, 16.184], [1.243, 9.114, 21.56], [9.214, 2.118, 21.753], [2.495, 2.118, 23.146], [3.641, 7.369, 23.575], [1.49, 5.622, 19.436], [8.551, 2.744, 14.699], [1.716, 0.3, 15.505], [6.254, 1.602, 14.658], [2.974, 9.207, 17.696], [7.779, 0.355, 19.688], [10.563, 0.209, 19.77], [5.596, 0.679, 12.347], [2.645, 7.322, 19.435], [9.119, 7.231, 14.268], [7.446, 0.902, 11.057], [8.624, 1.707, 16.44], [3.578, 1.381, 13.502], [1.774, 9.191, 16.237], [4.706, 3.551, 14.418], [10.764, 2.042, 17.962], [10.752, 5.606, 17.748], [6.048, 10.225, 9.925], [9.218, 7.367, 17.76], [9.852, 8.946, 14.415], [5.401, 9.408, 14.31], [7.947, 2.162, 12.397], [10.046, 1.08, 13.962], [1.928, 0.261, 12.167], [1.517, 5.092, 15.688], [4.851, 4.13, 16.287], [4.335, 7.4, 14.256]]}, "run_times": ["melt and quench of 2 cells with the learned potential PET-MAD, 64 runs (170 atoms): 2,707 to 6,638 s each on 4 vCPUs (AMD EPYC, Intel Xeon).", "r²SCAN relaxation, 128 runs (170 atoms): 291 to 1,567 s each on 16 vCPUs (AMD EPYC, Intel Xeon).", "HSE06 single point, 4 runs (170 atoms): 476 to 1,054 s each on 16 vCPUs (AMD EPYC, Intel Xeon)."]}